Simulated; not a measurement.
{"formula": "CuTaO3", "space_group": "Pnma", "property": "orbital make-up of the electronic states", "method": {"name": "r²SCAN, with Löwdin's projections of the states", "program": "our DFT code", "known_error": "In our tests on 61 crystals, our DFT code and VASP agreed within 0.05 eV on a centre and 1 point on a share nine times in ten, but another choice of orbitals often changes a share by 10 to 60% of itself, and typically moves a centre by 0.1 eV, or by 0.3 for an early metal's d and 0.7 for a metal's p."}, "notes": ["Our DFT code projects the states on free atoms' orbitals, made orthogonal by Löwdin's method, and our own script averages over energy, so counts and shares are approximate.", "A shell's centre is the mean energy of the middle 80% of its filled states, over all its element's atoms, and its marks are the means around their 10% and 90% points. Its count includes its share of the bonds, so a formally empty shell has one too.", "What a shell has below the lowest energy that is counted, as in the 2s bands of N, O and F, is left out, so its count can be short.", "Energies are from the valence-band top, and states are counted down to −12 eV. A shell may have gaps between its marks, so its centre is a mean and needn't be a level. Weight in a distant band can pull a mark far out, and the centre too.", "The shares of the highest filled and the lowest empty state are means over any states that are degenerate with them. Those within 0.3 eV can differ, since a flatter band nearby can outweigh that state.", "The rest of the states lies in shells that aren't named, such as most elements' outer s, or in no orbital, as between the atoms. Most metals' empty p shells aren't projected on, so their neighbours' counts and shares take in part of that weight.", "These states are calculated without spin–orbit coupling, which would split Ta 5d.", "The remaining notes are on the crystal's structure and ground state.", "r²SCAN binds monovalent Cu in oxides too weakly against divalent Cu and the metal, by about 0.1 eV for each Cu atom in our test against measurement. So it makes Cu₂O unstable against CuO and Cu, though the real one is stable.", "r²SCAN puts Cu's and Ag's filled d levels too high, so such a compound's gap is typically 0.8 to 1.5 eV too narrow, and can close.", "With spin–orbit coupling a gap in r²SCAN is usually too narrow, so it needn't be nearer the real one than the gap without."], "caution": "The crystal's structure or ground state is in some doubt; see the notes after the results.", "structure": {"cell": {"a": 5.602, "b": 7.701, "c": 5.2}, "sites": [["Cu", "4c", 0.07, 0.25, 0.4795], ["Ta", "4a", 0, 0, 0], ["O", "4c", 0.0209, 0.25, 0.1073], ["O", "8d", 0.2028, 0.0545, 0.6965]], "relaxed_in": "r²SCAN", "starting_structure": "a calculated one from the Open Quantum Materials Database"}, "values": {"filled_shells": {"Cu 3d": {"electrons_per_atom": 9.7, "centre_eV": -0.79, "lower_mark_eV": -2.8, "upper_mark_eV": -0.2}, "Ta 5d": {"electrons_per_atom": 2.4, "centre_eV": -6.17, "lower_mark_eV": -7.8, "upper_mark_eV": -2.0}, "O 2p": {"electrons_per_atom": 5.0, "centre_eV": -5.16, "lower_mark_eV": -7.4, "upper_mark_eV": -2.9}}, "shares_within_0.3_eV_of_the_valence_band_top_percent": {"Cu 3d": 79, "O 2p": 16, "Ta 5d": 3, "the rest": 2}, "shares_within_0.3_eV_of_the_conduction_band_bottom_percent": {"Ta 5d": 90, "Cu 3d": 5, "O 2p": 4, "the rest": 1}, "shares_of_the_highest_filled_state_percent": {"Cu 3d": 80, "O 2p": 16, "Ta 5d": 2, "the rest": 2}, "shares_of_the_lowest_empty_state_percent": {"Ta 5d": 95, "Cu 3d": 4}}, "ground_state": {"method": "r²SCAN", "program": "our DFT code", "energy_above_hull_meV_per_atom": 102, "magnetic_order": "none"}, "notes_on_the_results": {"notes": ["The remaining notes are on the crystal's structure and ground state.", "Another structure of this formula, one from the Materials Project in space group C2/m, lies 60 meV per atom below the crystal."]}, "run_times": {"this_property": ["Our DFT code, r²SCAN single point with density of states (20 atoms, 120 k-points, 880-point k-mesh for the density of states): 32 s on 16 vCPUs (AMD EPYC)."]}}